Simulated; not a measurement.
{"formula": "KThPt2Sb2", "space_group": "P-3m1", "property": "plasma frequency and Fermi velocity", "method": {"name": "r²SCAN+rVV10", "program": "The DFT code and BoltzTraP2 26.3.1", "known_error": "In our tests on 28 metals, its plasma frequencies missed the measured ones by 13% in the median and were mostly too high, most of all in the magnets Fe and FeSn, at 1.7 and 2.6 times the measured."}, "notes": ["BoltzTraP2 interpolated the bands from 1100 irreducible k-points. The sums over the Fermi surface are at 300 K, without spin–orbit coupling. The plasma frequency is Drude's, unscreened. All electrons are taken to have one mean free path λ, which isn't calculated. Correlations that make electrons heavier are left out."], "structure": {"cell": {"a": 4.432, "c": 9.661}, "sites": [["K", "1a", 0, 0, 0], ["Th", "1b", 0, 0, 0.5], ["Pt", "2d", "1/3", "2/3", 0.3205], ["Sb", "2d", "1/3", "2/3", 0.7452]], "relaxed_in": "r²SCAN+rVV10", "starting_structure": "a calculated one from the Alexandria database"}, "values": {"plasma_frequency_eV": 3.24, "rms_fermi_velocity_1e5_m_per_s": 6.28, "resistivity_times_mean_free_path_1e-16_ohm_m2": 30.1, "lowest_plasma_frequency_eV": 0.45, "highest_plasma_frequency_eV": 3.96, "resistivity_times_mean_free_path_along_best_axis_1e-16_ohm_m2": 20.3, "resistivity_times_mean_free_path_along_worst_axis_1e-16_ohm_m2": null}, "ground_state": {"method": "r²SCAN+rVV10", "program": "dft", "energy_above_hull_meV_per_atom": 5, "magnetic_order": "none"}, "notes_on_the_results": {"notes": ["The plasma frequency is 3.96 eV in the ab plane and 0.45 along c, with a root mean square of 3.24. On their own k-mesh, these sums have 0.28 states per eV and atom at the Fermi level.", "The resistivity times λ is 20.3 × 10⁻¹⁶ Ω m² in the ab plane and 1200 along c, with a harmonic mean of 30.1. A product of over 999 isn't given as a value, since it is only rough, and the k-mesh's noise can make it far too low."]}, "run_times": {"this_property": ["r²SCAN+rVV10 single point with band energies (6 atoms, 300 k-points, bands at 60 k-points): 18 s on 4 vCPUs (Intel Xeon).", "r²SCAN+rVV10 single point with band energies, 6 runs (6 atoms, 300 k-points): from 11 s (bands at 165 k-points) to 14 s (bands at 1,100 k-points) on 16 vCPUs, summing to 75 s.", "BoltzTraP2, band interpolation and Boltzmann transport, 4 runs (6 atoms, 5 bands): from 3 s (165 irreducible k-points) to 8 s (1,100 irreducible k-points) on 4 vCPUs (Intel Xeon), summing to 20 s.", "Together these used 23 vCPU-minutes."]}}